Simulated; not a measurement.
{"formula": "Na3Sn2ClF6", "space_group": "R-3c", "property": "point defect", "of": {"defect": "In on Sn's site"}, "method": {"name": "r²SCAN supercell at one k-point, searched from several starting structures in PBEsol, corrected for its size, and set against HSE06's band edges", "program": "VASP 6.6.1, with our DFT code for the band edges and the permittivity, and pydefect 0.10.1 for the correction"}, "notes": ["Charges from +1 to −1 were calculated, in a supercell of 72 atoms whose images lie 9.9 Å apart. There, at one mean-value k-point, away from Γ, VASP relaxed nine defect structures with PBEsol, and then, with r²SCAN, the best at each charge that the defect held. A relaxation stops, often at its first step in the second functional, once it is predicted to gain under 4 meV more in the first or 8 meV in the second, and that gain is counted. One that runs out of steps may have up to 50 meV left. The size correction (after Kumagai and Oba) uses a static permittivity of 6.1 to 13.3 by axis.", "The band edges are HSE06's, by our DFT code, 4.2 eV apart. Aligned by the mean electrostatic potential, HSE06's valence-band top lies 0.42 eV below r²SCAN's, and its conduction-band bottom 0.16 eV above r²SCAN's, whose gap is 3.65 eV with the supercell's settings. These values leave out spin–orbit coupling, which narrows the ground state's gap by 0.02 eV. Unless it is said below, a deep level stays put while those edges move, so its depth changes by that edge's shift.", "Only the nearest neighbours are listed, so longer bonds may be left out.", "The remaining notes are on the crystal's structure and ground state.", "The gap of a halide in r²SCAN is typically 25 to 35% too narrow, by our tests."], "caution": "Some of these results are doubtful; see the notes after them.", "values": {"stable_charges": null, "transition_levels": null, "formation_energy_with_fermi_level_at_valence_band_top_eV": null, "formation_energy_with_fermi_level_in_mid_gap_eV": null}, "structure": {"cell": {"a": 5.722, "c": 42.993}, "sites": [["Na", "6b", 0, 0, 0], ["Na", "12c", 0, 0, 0.1844], ["Sn", "12c", 0, 0, 0.1081], ["Cl", "6a", 0, 0, 0.25], ["F", "36f", 0.0434, 0.418, 0.3069]], "relaxed_in": "r²SCAN", "starting_structure": "a calculated one from the Materials Cloud three-dimensional crystals database, as copied in the data set Massive Atomic Diversity"}, "ground_state": {"method": "r²SCAN", "program": "our DFT code", "energy_above_hull_meV_per_atom": 0, "magnetic_order": "none"}, "notes_on_the_results": {"notes": ["The defect's levels aren't settled, since at a charge of +1 a run didn't finish or didn't settle.", "The study goes on without counting those runs of the defect, so none of the numbers below is settled. As the Fermi level rises through the gap, the defect's charge goes from +1 to −1. (+1/−1) lies 2.36 eV above the valence-band top and 1.87 eV below the conduction-band bottom. It takes more than one electron at once (negative U), and there the charge 0 lies 0.44 eV higher. A missing state could only deepen the acceptor level.", "At a charge of −1, it has 3 F at 2.25 Å, where Sn had 3 F at 2.08 Å. At a charge of +1, it has 3 F at 2.09 Å and 3 Cl at 2.53 Å, where Sn had 3 F at 2.08 Å, and 3 Cl atoms have moved 1.1 Å towards the defect's site.", "Formation energy, not settled: 0.60 eV with the Fermi level in mid-gap (−1.52 eV at the valence-band top and −1.03 eV at the conduction-band bottom), under the conditions of growth that favour the defect most, with chemical potentials, counted from the elements at 0 K, of −0.43 eV for In and 0.00 eV for Sn, in equilibrium with elemental Sn, solid NaCl from the Materials Project, solid NaSn₂F₅ from the Materials Project and solid Na₃InF₆ from the Materials Project. Where the energy is below zero, the defect would form until it had moved the Fermi level.", "At a charge of 0 the defect can capture an electron from the conduction-band bottom, which frees 2.31 eV. Its luminescence isn't settled, since its levels aren't, so these numbers are only for information. The atoms then move, by 9.1 amu^½ Å in mass-weighted distance, and give 1.73 eV to phonons, so the emission peaks at 0.59 eV. Of that relaxation, 0.47 eV is the correction for the cell's size, mostly for the ions' polarisation beyond it. The motion and its forces are only those within the cell. By the forces that set off that motion, the phonons' mean energy is 33 meV, and so the Huang–Rhys factor is 52. That makes the band 0.56 eV wide at half its height in the cold, and 0.75 eV at 300 K. The two states' parabolas cross 0.05 eV up, which is the classical barrier to capture without light. Any error in HSE06's gap passes into these energies. This capture is at the level (0/−1), 1.92 eV above the valence-band top and 2.31 eV below the conduction-band bottom. That isn't among the levels above, since the state at a charge of 0 misses being stable by 0.44 eV where it comes nearest. In that state, with one unpaired electron and 58% of the atoms' spin on one In, it has 3 F at 2.13 Å and 1 Cl at 2.95 Å, where Sn had 3 F at 2.08 Å.", "At a charge of +1 at least one starting structure didn't settle, or rearranged the whole cell, and is left out."], "on_the_method": {"known_error": "Twenty donors' levels were 0.15 eV from measured ones on average, but the seven deeper than 0.1 eV were 0.4 off and the worst 1.4; formation energies were 0.5 eV off for Schottky and Frenkel pairs, nearly all in halides, and a like calculation of neutral oxygen vacancies was 0.8 eV off."}}, "run_times": {"this_property": ["Our DFT code, r²SCAN single point (24 atoms, 32 k-points): 11 s on 4 vCPUs (AMD EPYC).", "Our DFT code, HSE06 single point with band energies (24 atoms, 16 k-points, bands at 2 k-points): 75 s on 16 vCPUs (AMD EPYC).", "Our DFT code, r²SCAN single point with band energies (24 atoms, 50 k-points, bands at 4 k-points): 13 s on 4 vCPUs (AMD EPYC).", "Our DFT code, r²SCAN DFPT Γ-point phonons, permittivity and Born charges with their ground state (24 atoms, 32 k-points, further k-points of its own for the field's response): 70 s on 16 vCPUs (AMD EPYC).", "pydefect, finite-size charge corrections, 9 runs: 2 to 5 s each on 4 vCPUs, summing to 28 s.", "Its runs, timed or not, include those on the perfect crystal, and any on an element, but not those behind its hull of competing phases."]}}